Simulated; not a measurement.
{"formula": "Mg4Au5Al", "space_group": "P4/mmm", "property": "orbital make-up of the electronic states", "method": {"name": "r²SCAN, with Löwdin's projections of the states", "program": "our DFT code", "known_error": "In our tests on 61 crystals, our DFT code and VASP agreed within 0.05 eV on a centre and 1 point on a share nine times in ten, but another choice of orbitals often changes a share by 10 to 60% of itself, and typically moves a centre by 0.1 eV, or by 0.3 for an early metal's d and 0.7 for a metal's p."}, "notes": ["Our DFT code projects the states on free atoms' orbitals, made orthogonal by Löwdin's method, and our own script averages over energy, so counts and shares are approximate.", "A shell's centre is the mean energy of the middle 80% of its filled states, over all its element's atoms, and its marks are the means around their 10% and 90% points. Its count includes its share of the bonds, so a formally empty shell has one too.", "Energies are from the Fermi level, and states are counted down to −12 eV, or −17 for Al 3p. A shell may have gaps between its marks, so its centre is a mean and needn't be a level. Weight in a distant band can pull a mark far out, and the centre too.", "Densities of states are of both spins, and are converged to about 5%, except beside narrow peaks and in dips. Those at the Fermi level are averaged over about 0.1 eV, so beside a steep edge they take in its tail.", "These states are calculated without spin–orbit coupling, which would split Au 5d."], "caution": "Some of these results are doubtful; see the notes after them.", "structure": {"cell": {"a": 3.227, "c": 16.519}, "sites": [["Mg", "2g", 0, 0, 0.1012], ["Mg", "2g", 0, 0, 0.3035], ["Au", "1c", 0.5, 0.5, 0], ["Au", "2h", 0.5, 0.5, 0.2024], ["Au", "2h", 0.5, 0.5, 0.4088], ["Al", "1b", 0, 0, 0.5]], "relaxed_in": "r²SCAN", "starting_structure": "a calculated one from the Alexandria database"}, "values": {"filled_shells": {"Au 5d": {"electrons_per_atom": 9.8, "centre_eV": -5.28, "lower_mark_eV": -6.5, "upper_mark_eV": -4.0}, "Al 3p": {"electrons_per_atom": 2.6, "centre_eV": -4.76, "lower_mark_eV": -8.6, "upper_mark_eV": -0.9}}, "states_at_the_fermi_level_per_eV_per_atom": 0.25, "mean_states_per_eV_per_atom_in_ranges_from_the_fermi_level": {"−1.5 to 0 eV": 0.27, "−0.3 to 0 eV": 0.26, "0 to 0.3 eV": 0.26, "0 to 1.5 eV": 0.27}, "shares_at_the_fermi_level_percent": {"Al 3p": 11, "Au 5d": 10, "the rest": 79}, "states_at_the_fermi_level_per_eV_per_atom_of_its_element": {"Au 5d": 0.049, "Al 3p": 0.27}}, "ground_state": {"method": "r²SCAN", "program": "our DFT code", "energy_above_hull_meV_per_atom": 25, "magnetic_order": "none"}, "notes_on_the_results": {"notes": ["Within 1.5 eV of the Fermi level the density of states, per eV and atom and averaged over about 0.1 eV, is highest (0.30) at +1.30 eV. Within 1.5 eV of the Fermi level it is lowest (0.25) at the Fermi level.", "The rest of the states lies in shells that aren't named, such as most elements' outer s, or in no orbital, as between the atoms. At the Fermi level it is so large that the named shells are a poor description. Most metals' empty p shells aren't projected on, so their neighbours' counts and shares take in part of that weight."]}, "run_times": {"this_property": ["Our DFT code, r²SCAN single point with density of states (10 atoms, 363 k-points, 1,600-point k-mesh for the density of states): 19 s on 16 vCPUs (AMD EPYC)."]}}